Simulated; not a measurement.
{"series": "A free film of monoclinic (P2₁/c) Hf0.5Zr0.5O2 with (100) faces, 6 layers of cations thick, at its crystal's own lattice, with n × (NH3 taken up) on each face of the cell", "what_changes": "the number n", "about": "These values are gathered from the members' own records, and the series may have further members that aren't given here. A pair of members is compared in the methods that have both. The methods disagree on it if two put it in opposite orders, each by more than any stated margin, and it's otherwise too close to tell if one is within that margin. Signs are counted likewise. A percentage is null where the mean size is within the margin. Agreement between methods doesn't show that they're right.", "quantities": [{"quantity": "the mean surface energy of its two faces, against free NH3 at 0 K, in J/m²", "methods_and_checks": ["Single points, in VASP unless another code is named, on r²SCAN+rVV10 structures that the learned potential PET-MAD searched, at 0 K with static nuclei. One-shot HSE06 is HSE06's energy and levels on r²SCAN+rVV10's orbitals, without self-consistency. r²SCAN+rVV10's adsorption energies of water, with no vibrations, against 10 heats measured on oxides' powders: 39% off on average (our mark is 25%), and 10 are too large in size; the changes between them are 59% off (mark 50%), and 26 of 33 go the right way. This missed our marks. r²SCAN+rVV10's adsorption energies of water and ammonia, with no vibrations, against 6 from thermal desorption off single faces of TiO2 and MgO: 24% off on average (our mark is 25%), and 5 are too large in size; the changes between them are 40% off (mark 50%), and 6 of 6 go the right way. This met our marks. r²SCAN+rVV10's surface energies with water, against 7 measured on powders: 62% off on average (our mark is 25%), and 0 are too large in size; the changes between them are 92% off (mark 50%), and 13 of 17 go the right way. This missed our marks. A search with twice the effort, from another seed, found a lower form, by over 0.02 J/m², in 3 of 34 films with an ending or moved ions that keep their phase. The largest gain was 0.09 J/m², or 8% of their mean surface energy. The records give the forms so found, but a film with no such start may have missed as much."], "members": [{"member": "n = 1", "r²SCAN+rVV10": 1.077, "r²SCAN": 0.948, "PBEsol": 0.807, "LDA": 0.815, "one-shot HSE06": 0.915, "HSE06": 0.91}, {"member": "n = 2", "note": "The first empty level of the film lies so near the vacuum's that it may be a state of the vacuum.", "r²SCAN+rVV10": 0.488, "r²SCAN": 0.487, "PBEsol": 0.348, "LDA": 0.08, "one-shot HSE06": 0.602, "HSE06": 0.596}], "agreement": {"margin": 0.02, "all methods": {"on_each_member's_sign": {"agree": 2, "disagree": 0}, "on_each_pair's_order": {"agree": 1, "disagree": 0}}, "r²SCAN against r²SCAN+rVV10": {"on_each_member's_sign": {"agree": 2, "disagree": 0}, "on_each_pair's_order": {"agree": 1, "disagree": 0}, "mean_difference": -0.065, "mean_absolute_difference_as_percent_of_the_mean_size": 8.3, "mean_absolute_difference_in_changes_between_members_as_percent_of_their_mean_size": 21.7}, "PBEsol against r²SCAN+rVV10": {"on_each_member's_sign": {"agree": 2, "disagree": 0}, "on_each_pair's_order": {"agree": 1, "disagree": 0}, "mean_difference": -0.205, "mean_absolute_difference_as_percent_of_the_mean_size": 26.2, "mean_absolute_difference_in_changes_between_members_as_percent_of_their_mean_size": 22.1}, "LDA against r²SCAN+rVV10": {"on_each_member's_sign": {"agree": 2, "disagree": 0}, "on_each_pair's_order": {"agree": 1, "disagree": 0}, "mean_difference": -0.335, "mean_absolute_difference_as_percent_of_the_mean_size": 42.8, "mean_absolute_difference_in_changes_between_members_as_percent_of_their_mean_size": 24.8}, "one-shot HSE06 against r²SCAN+rVV10": {"on_each_member's_sign": {"agree": 2, "disagree": 0}, "on_each_pair's_order": {"agree": 1, "disagree": 0}, "mean_difference": -0.024, "mean_absolute_difference_as_percent_of_the_mean_size": 17.6, "mean_absolute_difference_in_changes_between_members_as_percent_of_their_mean_size": 46.9}, "HSE06 against r²SCAN+rVV10": {"on_each_member's_sign": {"agree": 2, "disagree": 0}, "on_each_pair's_order": {"agree": 1, "disagree": 0}, "mean_difference": -0.0295, "mean_absolute_difference_as_percent_of_the_mean_size": 17.6, "mean_absolute_difference_in_changes_between_members_as_percent_of_their_mean_size": 46.7}}}, {"quantity": "the film's energy over the compound's usual crystal, against free NH3 at 0 K, in meV per cation", "methods_and_checks": ["Single points, in VASP unless another code is named, on r²SCAN+rVV10 structures that the learned potential PET-MAD searched, at 0 K with static nuclei. One-shot HSE06 is HSE06's energy and levels on r²SCAN+rVV10's orbitals, without self-consistency. r²SCAN+rVV10's adsorption energies of water, with no vibrations, against 10 heats measured on oxides' powders: 39% off on average (our mark is 25%), and 10 are too large in size; the changes between them are 59% off (mark 50%), and 26 of 33 go the right way. This missed our marks. r²SCAN+rVV10's adsorption energies of water and ammonia, with no vibrations, against 6 from thermal desorption off single faces of TiO2 and MgO: 24% off on average (our mark is 25%), and 5 are too large in size; the changes between them are 40% off (mark 50%), and 6 of 6 go the right way. This met our marks. r²SCAN+rVV10's surface energies with water, against 7 measured on powders: 62% off on average (our mark is 25%), and 0 are too large in size; the changes between them are 92% off (mark 50%), and 13 of 17 go the right way. This missed our marks. A search with twice the effort, from another seed, found a lower form, by over 0.02 J/m², in 3 of 34 films with an ending or moved ions that keep their phase. The largest gain was 0.09 J/m², or 8% of their mean surface energy. The records give the forms so found, but a film with no such start may have missed as much."], "members": [{"member": "n = 1", "r²SCAN+rVV10": 307.3, "r²SCAN": 270.5, "PBEsol": 230.3, "LDA": 232.6, "one-shot HSE06": 261.1, "HSE06": 259.7}, {"member": "n = 2", "note": "The first empty level of the film lies so near the vacuum's that it may be a state of the vacuum.", "r²SCAN+rVV10": 139.2, "r²SCAN": 139.1, "PBEsol": 99.2, "LDA": 22.8, "one-shot HSE06": 171.9, "HSE06": 170.1}], "agreement": {"margin": 3.0, "all methods": {"on_each_member's_sign": {"agree": 2, "disagree": 0}, "on_each_pair's_order": {"agree": 1, "disagree": 0}}, "r²SCAN against r²SCAN+rVV10": {"on_each_member's_sign": {"agree": 2, "disagree": 0}, "on_each_pair's_order": {"agree": 1, "disagree": 0}, "mean_difference": -18.5, "mean_absolute_difference_as_percent_of_the_mean_size": 8.3, "mean_absolute_difference_in_changes_between_members_as_percent_of_their_mean_size": 21.8}, "PBEsol against r²SCAN+rVV10": {"on_each_member's_sign": {"agree": 2, "disagree": 0}, "on_each_pair's_order": {"agree": 1, "disagree": 0}, "mean_difference": -58.5, "mean_absolute_difference_as_percent_of_the_mean_size": 26.2, "mean_absolute_difference_in_changes_between_members_as_percent_of_their_mean_size": 22.0}, "LDA against r²SCAN+rVV10": {"on_each_member's_sign": {"agree": 2, "disagree": 0}, "on_each_pair's_order": {"agree": 1, "disagree": 0}, "mean_difference": -95.6, "mean_absolute_difference_as_percent_of_the_mean_size": 42.8, "mean_absolute_difference_in_changes_between_members_as_percent_of_their_mean_size": 24.8}, "one-shot HSE06 against r²SCAN+rVV10": {"on_each_member's_sign": {"agree": 2, "disagree": 0}, "on_each_pair's_order": {"agree": 1, "disagree": 0}, "mean_difference": -6.75, "mean_absolute_difference_as_percent_of_the_mean_size": 17.7, "mean_absolute_difference_in_changes_between_members_as_percent_of_their_mean_size": 46.9}, "HSE06 against r²SCAN+rVV10": {"on_each_member's_sign": {"agree": 2, "disagree": 0}, "on_each_pair's_order": {"agree": 1, "disagree": 0}, "mean_difference": -8.35, "mean_absolute_difference_as_percent_of_the_mean_size": 17.6, "mean_absolute_difference_in_changes_between_members_as_percent_of_their_mean_size": 46.7}}}, {"quantity": "the film's gap, in eV", "methods_and_checks": ["Single points, in VASP unless another code is named, on r²SCAN+rVV10 structures that the learned potential PET-MAD searched, at 0 K with static nuclei. One-shot HSE06 is HSE06's energy and levels on r²SCAN+rVV10's orbitals, without self-consistency. The crystals' ionisation energies in HSE06, one-shot or self-consistent, against 9 from photoemission on oxides and GaN: 7% off on average (our mark is 10%), and 3 are too large in size; the changes between them are 71% off (mark 50%), and 24 of 27 go the right way. This missed our marks. A search with twice the effort, from another seed, found a lower form, by over 0.02 J/m², in 3 of 34 films with an ending or moved ions that keep their phase. The largest gain was 0.09 J/m², or 8% of their mean surface energy. The records give the forms so found, but a film with no such start may have missed as much. With hydrogen on the faces, the levels depend on which of several nearly tied arrangements is lowest. In 33 of our first 94 watered films with several forms, those within 0.1 eV of each other differed by over 0.5 eV in the vacuum's step, and by up to 1.9 eV, or 30% of an ionisation energy. One-shot gaps are wider than self-consistent ones by 10% in TiO2, 32% in CeO2, and within 5% of them in our other compounds that had both."], "members": [{"member": "n = 1", "r²SCAN+rVV10": 4.0, "one-shot HSE06": 5.18, "HSE06": 5.06}, {"member": "n = 2", "note": "The first empty level of the film lies so near the vacuum's that it may be a state of the vacuum.", "r²SCAN+rVV10": 4.07, "one-shot HSE06": 4.69, "HSE06": 4.59}], "agreement": {"margin": 0.05, "all methods": {"on_each_member's_sign": {"agree": 2, "disagree": 0}, "on_each_pair's_order": {"agree": 0, "disagree": 1}}, "one-shot HSE06 against r²SCAN+rVV10": {"on_each_member's_sign": {"agree": 2, "disagree": 0}, "on_each_pair's_order": {"agree": 0, "disagree": 1}, "mean_difference": 0.9, "mean_absolute_difference_as_percent_of_the_mean_size": 22.3, "mean_absolute_difference_in_changes_between_members_as_percent_of_their_mean_size": 800.0}, "HSE06 against r²SCAN+rVV10": {"on_each_member's_sign": {"agree": 2, "disagree": 0}, "on_each_pair's_order": {"agree": 0, "disagree": 1}, "mean_difference": 0.79, "mean_absolute_difference_as_percent_of_the_mean_size": 19.6, "mean_absolute_difference_in_changes_between_members_as_percent_of_their_mean_size": 771.4}}}, {"quantity": "the crystal's ionisation energy through the film's faces, as their mean, in eV", "methods_and_checks": ["Single points, in VASP unless another code is named, on r²SCAN+rVV10 structures that the learned potential PET-MAD searched, at 0 K with static nuclei. One-shot HSE06 is HSE06's energy and levels on r²SCAN+rVV10's orbitals, without self-consistency. The crystals' ionisation energies in HSE06, one-shot or self-consistent, against 9 from photoemission on oxides and GaN: 7% off on average (our mark is 10%), and 3 are too large in size; the changes between them are 71% off (mark 50%), and 24 of 27 go the right way. This missed our marks. A search with twice the effort, from another seed, found a lower form, by over 0.02 J/m², in 3 of 34 films with an ending or moved ions that keep their phase. The largest gain was 0.09 J/m², or 8% of their mean surface energy. The records give the forms so found, but a film with no such start may have missed as much. With hydrogen on the faces, the levels depend on which of several nearly tied arrangements is lowest. In 33 of our first 94 watered films with several forms, those within 0.1 eV of each other differed by over 0.5 eV in the vacuum's step, and by up to 1.9 eV, or 30% of an ionisation energy. One-shot gaps are wider than self-consistent ones by 10% in TiO2, 32% in CeO2, and within 5% of them in our other compounds that had both."], "members": [{"member": "n = 1", "r²SCAN+rVV10": 5.82, "one-shot HSE06": 6.56, "HSE06": 6.53}, {"member": "n = 2", "note": "The first empty level of the film lies so near the vacuum's that it may be a state of the vacuum.", "r²SCAN+rVV10": 4.46, "one-shot HSE06": 5.19, "HSE06": 5.1}], "agreement": {"margin": 0.05, "all methods": {"on_each_member's_sign": {"agree": 2, "disagree": 0}, "on_each_pair's_order": {"agree": 1, "disagree": 0}}, "one-shot HSE06 against r²SCAN+rVV10": {"on_each_member's_sign": {"agree": 2, "disagree": 0}, "on_each_pair's_order": {"agree": 1, "disagree": 0}, "mean_difference": 0.735, "mean_absolute_difference_as_percent_of_the_mean_size": 14.3, "mean_absolute_difference_in_changes_between_members_as_percent_of_their_mean_size": 0.7}, "HSE06 against r²SCAN+rVV10": {"on_each_member's_sign": {"agree": 2, "disagree": 0}, "on_each_pair's_order": {"agree": 1, "disagree": 0}, "mean_difference": 0.675, "mean_absolute_difference_as_percent_of_the_mean_size": 13.1, "mean_absolute_difference_in_changes_between_members_as_percent_of_their_mean_size": 5.1}}}, {"quantity": "the energy of the change from the bare film, against free NH3 at 0 K, in eV for each (NH3 taken up)", "methods_and_checks": ["Single points, in VASP unless another code is named, on r²SCAN+rVV10 structures that the learned potential PET-MAD searched, at 0 K with static nuclei. One-shot HSE06 is HSE06's energy and levels on r²SCAN+rVV10's orbitals, without self-consistency. r²SCAN+rVV10's adsorption energies of water, with no vibrations, against 10 heats measured on oxides' powders: 39% off on average (our mark is 25%), and 10 are too large in size; the changes between them are 59% off (mark 50%), and 26 of 33 go the right way. This missed our marks. r²SCAN+rVV10's adsorption energies of water and ammonia, with no vibrations, against 6 from thermal desorption off single faces of TiO2 and MgO: 24% off on average (our mark is 25%), and 5 are too large in size; the changes between them are 40% off (mark 50%), and 6 of 6 go the right way. This met our marks. r²SCAN+rVV10's surface energies with water, against 7 measured on powders: 62% off on average (our mark is 25%), and 0 are too large in size; the changes between them are 92% off (mark 50%), and 13 of 17 go the right way. This missed our marks. A search with twice the effort, from another seed, found a lower form, by over 0.02 J/m², in 3 of 34 films with an ending or moved ions that keep their phase. The largest gain was 0.09 J/m², or 8% of their mean surface energy. The records give the forms so found, but a film with no such start may have missed as much."], "members": [{"member": "n = 1", "r²SCAN+rVV10": -1.691, "r²SCAN": -1.521, "PBEsol": -1.524, "LDA": -1.888, "one-shot HSE06": -1.375, "HSE06": -1.378}, {"member": "n = 2", "note": "The first empty level of the film lies so near the vacuum's that it may be a state of the vacuum.", "r²SCAN+rVV10": -1.35, "r²SCAN": -1.155, "PBEsol": -1.155, "LDA": -1.574, "one-shot HSE06": -0.955, "HSE06": -0.958}], "agreement": {"margin": 0.03, "all methods": {"on_each_member's_sign": {"agree": 2, "disagree": 0}, "on_each_pair's_order": {"agree": 1, "disagree": 0}}, "r²SCAN against r²SCAN+rVV10": {"on_each_member's_sign": {"agree": 2, "disagree": 0}, "on_each_pair's_order": {"agree": 1, "disagree": 0}, "mean_difference": 0.183, "mean_absolute_difference_as_percent_of_the_mean_size": 12.0, "mean_absolute_difference_in_changes_between_members_as_percent_of_their_mean_size": 7.3}, "PBEsol against r²SCAN+rVV10": {"on_each_member's_sign": {"agree": 2, "disagree": 0}, "on_each_pair's_order": {"agree": 1, "disagree": 0}, "mean_difference": 0.181, "mean_absolute_difference_as_percent_of_the_mean_size": 11.9, "mean_absolute_difference_in_changes_between_members_as_percent_of_their_mean_size": 8.2}, "LDA against r²SCAN+rVV10": {"on_each_member's_sign": {"agree": 2, "disagree": 0}, "on_each_pair's_order": {"agree": 1, "disagree": 0}, "mean_difference": -0.21, "mean_absolute_difference_as_percent_of_the_mean_size": 13.8, "mean_absolute_difference_in_changes_between_members_as_percent_of_their_mean_size": 7.9}, "one-shot HSE06 against r²SCAN+rVV10": {"on_each_member's_sign": {"agree": 2, "disagree": 0}, "on_each_pair's_order": {"agree": 1, "disagree": 0}, "mean_difference": 0.356, "mean_absolute_difference_as_percent_of_the_mean_size": 23.4, "mean_absolute_difference_in_changes_between_members_as_percent_of_their_mean_size": 23.2}, "HSE06 against r²SCAN+rVV10": {"on_each_member's_sign": {"agree": 2, "disagree": 0}, "on_each_pair's_order": {"agree": 1, "disagree": 0}, "mean_difference": 0.353, "mean_absolute_difference_as_percent_of_the_mean_size": 23.2, "mean_absolute_difference_in_changes_between_members_as_percent_of_their_mean_size": 23.2}}}, {"quantity": "the mean surface stress, in N/m", "methods_and_checks": ["Single points, in VASP unless another code is named, on r²SCAN+rVV10 structures that the learned potential PET-MAD searched, at 0 K with static nuclei. One-shot HSE06 is HSE06's energy and levels on r²SCAN+rVV10's orbitals, without self-consistency. It hasn't been checked against measurements. A search with twice the effort, from another seed, found a lower form, by over 0.02 J/m², in 3 of 34 films with an ending or moved ions that keep their phase. The largest gain was 0.09 J/m², or 8% of their mean surface energy. The records give the forms so found, but a film with no such start may have missed as much."], "members": [{"member": "n = 1", "r²SCAN+rVV10": -0.15}, {"member": "n = 2", "note": "The first empty level of the film lies so near the vacuum's that it may be a state of the vacuum.", "r²SCAN+rVV10": -0.08}]}]}